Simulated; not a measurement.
{"material": "amorphous Al₆₂Nb₃₈ oxide", "family": "amorphous high-κ oxides", "design": {"base": "Al", "second": "Nb", "second_percent": 38, "third": null, "third_percent": 0, "fourth": null, "fourth_percent": 0, "nitrogen": 0}, "nominal_atomic_percent": {"Al": 21.53, "Nb": 13.19, "O": 65.28}, "method": "One cell of this glass, which learned potentials quenched from the melt and DFT then relaxed. One cell's values scatter about the glass's. Springs kept the hot anions from pairing. So fast a quench leaves more disorder than a real glass has, and the composition may really crystallise or unmix. VASP then calculated the cells in r²SCAN+rVV10 at one k-point, without spin. A cell counts as relaxed if no force is over 0.15 eV/Å. A learned potential proposes how the ions follow a strain or a field, and directions in which it slides are pinned. That can leave one cell's modulus a fifth too high. The moduli are Voigt's averages, an upper bound. Neighbours are counted within 1.32 times the cation's usual distance to its three nearest anions, and their means are over the cations. The mean bond length averages each kind of bond's median. The formation energy is from the elements' crystals and molecules, whose runs had their own cutoff and k-meshes, with no correction. The electrons' responses are plain r²SCAN's. The spectrum is of independent electrons on a finer mesh, with the empty bands raised by HSE06's shift. Tauc's line is fitted where α is 30,000 to 200,000 per cm, and no gap is given where it ends well below the cells' lowest transitions. The index is at 633 nm, from ε∞ in a finite field, with that spectrum's dispersion.", "check_against_measurements": {"summary": "Against measurements on dense films and bulk glasses of oxides and oxynitrides, this method's mean error, and its root-mean-square error in a change, were: density 1% low and 5% (45 cases); Young's modulus 18% low and 21% (29 cases); index 1% high and 3% (34 cases); dielectric constant κ 3% low and 37% (76 cases); Tauc gap 13% low and 23% (31 cases, and 1 with no value). Over amorphous materials of all sorts, they were 1% high and 2% for 50 bond lengths, and 1% high and 13% for 53 coordination numbers. No formation energy or thermal conductivity was compared.", "properties": {"density": {"bar": "met", "least_change_taken_as_resolved": "12%"}, "Young's modulus": {"bar": "missed, with an error in a change of 21% (23% among films), against a bar of 11% and 64% for predicting no change", "least_change_taken_as_resolved": "26%"}, "refractive index": {"bar": "missed, with an error in a change of 4.1% among films, against a bar of 3.5% and 19% for predicting no change", "least_change_taken_as_resolved": "7%"}, "dielectric constant κ": {"bar": "missed, with an error in a change of 37% (45% among films), against a bar of 15% and 90% for predicting no change", "least_change_taken_as_resolved": "57%"}, "Tauc gap": {"bar": "missed, with an error in a change of 23%, against a bar of 9% and 39% for predicting no change", "least_change_taken_as_resolved": "26%"}, "mean bond length": {"bar": "missed, with an error in a change of 2.7% among films, against a bar of 2% and 22% for predicting no change", "least_change_taken_as_resolved": "4%"}, "mean coordination number": {"bar": "missed, with an error in a change of 13% (15% among films), against a bar of 10% and 69% for predicting no change", "least_change_taken_as_resolved": "17%"}}}, "atoms_in_the_cell": {"Al": 21, "Nb": 13, "O": 64}, "density_g_per_cm3": 4.068, "youngs_modulus_gpa": 128.948, "mean_coordination": 5.265, "mean_bond_length_angstrom": 1.9, "formation_energy_ev_per_atom": -3.041, "static_dielectric_constant": 14.552, "refractive_index": 1.953, "tauc_gap_ev": 4.31, "bulk_modulus_gpa": 103.145, "shear_modulus_gpa": 49.916, "electronic_dielectric_constant": 3.671, "hse06_gap_between_levels_at_gamma_ev": 3.79, "failures": [], "structure_from_the_learned_potential": {"cubic_cell_side_angstrom": 10.496, "positions_angstrom": {"Al": [[8.558, 5.276, 7.531], [4.824, 10.275, 5.859], [8.062, 8.557, 0.463], [3.256, 0.844, 4.047], [3.886, 4.198, 4.96], [9.356, 0.818, 1.808], [5.439, 4.263, 7.297], [2.115, 10.293, 7.833], [6.58, 7.427, 8.078], [4.369, 5.814, 2.074], [3.973, 7.9, 4.058], [6.987, 6.683, 2.448], [8.798, 5.238, 4.196], [6.468, 5.506, 10.003], [8.839, 2.936, 6.003], [2.239, 7.72, 1.429], [8.625, 2.975, 9.729], [0.804, 2.995, 0.817], [6.176, 2.241, 4.92], [3.482, 3.205, 1.948], [3.946, 7.901, 7.218]], "Nb": [[7.382, 8.178, 5.54], [1.199, 7.128, 4.626], [3.701, 3.929, 9.716], [9.913, 6.128, 0.165], [6.891, 3.453, 1.732], [0.582, 2.746, 7.832], [5.205, 8.646, 0.138], [10.403, 0.082, 5.06], [2.108, 5.615, 7.11], [2.339, 0.406, 0.814], [6.999, 0.406, 8.469], [1.078, 3.8, 4.246], [9.413, 8.922, 7.848]], "O": [[7.23, 2.051, 9.215], [6.754, 5.252, 8.047], [3.887, 4.998, 6.688], [5.162, 3.078, 0.913], [8.975, 9.242, 5.749], [1.611, 0.541, 4.666], [6.503, 8.282, 1.549], [2.523, 2.548, 0.259], [3.873, 9.626, 4.265], [6.008, 5.544, 1.3], [6.602, 2.425, 3.208], [4.226, 4.312, 3.216], [0.629, 9.566, 7.17], [1.944, 1.555, 7.685], [2.66, 7.005, 8.142], [2.266, 5.241, 4.918], [1.9, 9.41, 1.739], [9.741, 3.358, 4.355], [8.907, 9.804, 1.264], [8.327, 7.07, 7.139], [8.398, 4.738, 5.83], [5.546, 3.75, 5.592], [4.219, 10.14, 0.497], [3.294, 1.44, 2.401], [5.569, 0.478, 7.361], [2.021, 10.289, 9.598], [0.021, 5.747, 3.886], [9.51, 0.683, 3.617], [8.6, 6.937, 1.32], [3.106, 7.434, 5.584], [4.692, 1.31, 4.993], [7.773, 4.384, 10.427], [6.984, 7.188, 9.79], [2.628, 2.837, 4.833], [1.557, 3.467, 2.49], [7.891, 7.001, 4.113], [3.926, 7.411, 0.967], [8.996, 3.422, 7.84], [5.666, 7.407, 6.496], [10.439, 2.64, 9.681], [5.212, 6.863, 3.349], [6.282, 9.51, 5.049], [4.735, 3.079, 8.434], [0.743, 4.119, 6.53], [4.942, 8.16, 8.761], [3.279, 4.813, 1.017], [10.383, 4.519, 0.897], [3.497, 9.622, 6.977], [8.985, 0.177, 8.31], [7.701, 4.872, 2.87], [7.318, 9.042, 7.598], [4.74, 5.426, 9.482], [0.466, 8.732, 4.3], [9.368, 8.257, 9.567], [0.549, 1.28, 1.333], [10.202, 1.688, 6.341], [8.43, 2.281, 1.139], [2.565, 7.165, 3.088], [7.521, 1.847, 5.894], [0.669, 6.772, 6.395], [9.745, 5.674, 8.854], [6.784, 9.804, 10.027], [2.06, 4.26, 8.632], [1.001, 7.014, 0.482]]}}, "structure_relaxed_by_dft": {"cubic_cell_side_angstrom": 10.453, "positions_angstrom": {"Al": [[8.54, 5.255, 7.502], [4.794, 10.238, 5.836], [8.037, 8.52, 0.472], [3.232, 0.89, 4.046], [3.887, 4.192, 4.941], [9.305, 0.828, 1.819], [5.426, 4.267, 7.268], [2.096, 10.244, 7.801], [6.556, 7.391, 8.044], [4.331, 5.808, 2.064], [3.962, 7.882, 4.041], [6.959, 6.655, 2.451], [8.766, 5.198, 4.176], [6.44, 5.497, 9.968], [8.813, 2.918, 5.988], [2.239, 7.69, 1.417], [8.597, 2.971, 9.691], [0.791, 2.982, 0.828], [6.165, 2.233, 4.906], [3.442, 3.207, 1.95], [3.923, 7.855, 7.189]], "Nb": [[7.344, 8.143, 5.513], [1.2, 7.091, 4.601], [3.731, 3.857, 9.705], [9.875, 6.109, 0.156], [6.842, 3.441, 1.724], [0.605, 2.738, 7.817], [5.202, 8.636, 0.13], [10.347, 0.078, 5.039], [2.087, 5.573, 7.094], [2.328, 0.393, 0.817], [6.977, 0.428, 8.417], [1.059, 3.77, 4.252], [9.378, 8.869, 7.815]], "O": [[7.191, 2.062, 9.188], [6.739, 5.254, 8.023], [3.881, 4.998, 6.665], [5.109, 3.066, 0.849], [8.934, 9.205, 5.722], [1.583, 0.56, 4.61], [6.481, 8.257, 1.55], [2.497, 2.53, 0.258], [3.843, 9.607, 4.246], [5.977, 5.515, 1.299], [6.554, 2.397, 3.186], [4.228, 4.302, 3.193], [0.628, 9.522, 7.106], [1.96, 1.547, 7.638], [2.634, 6.969, 8.119], [2.263, 5.207, 4.907], [1.892, 9.365, 1.766], [9.671, 3.33, 4.315], [8.874, 9.774, 1.258], [8.296, 7.044, 7.112], [8.364, 4.714, 5.814], [5.553, 3.757, 5.564], [4.197, 10.126, 0.478], [3.295, 1.444, 2.386], [5.526, 0.466, 7.344], [1.973, 10.233, 9.559], [0.03, 5.688, 3.863], [9.423, 0.683, 3.616], [8.566, 6.898, 1.331], [3.089, 7.408, 5.554], [4.681, 1.32, 4.985], [7.752, 4.386, 10.382], [6.952, 7.181, 9.765], [2.651, 2.82, 4.81], [1.556, 3.458, 2.491], [7.882, 6.958, 4.094], [3.926, 7.393, 0.957], [8.96, 3.405, 7.819], [5.637, 7.369, 6.462], [10.397, 2.61, 9.654], [5.207, 6.844, 3.344], [6.248, 9.473, 5.02], [4.732, 3.053, 8.365], [0.706, 4.098, 6.477], [4.915, 8.11, 8.723], [3.238, 4.812, 1.005], [10.333, 4.5, 0.897], [3.476, 9.575, 6.949], [8.961, 0.176, 8.269], [7.658, 4.832, 2.863], [7.289, 9.007, 7.563], [4.728, 5.382, 9.437], [0.456, 8.686, 4.262], [9.336, 8.203, 9.538], [0.536, 1.279, 1.36], [10.167, 1.685, 6.317], [8.384, 2.285, 1.136], [2.58, 7.103, 3.065], [7.494, 1.817, 5.9], [0.654, 6.746, 6.368], [9.745, 5.64, 8.796], [6.765, 9.785, 9.983], [2.053, 4.214, 8.587], [1.009, 6.984, 0.466]]}}, "run_times": ["melt and quench on the learned potential PET-MAD-S 1.6 (with VASP's single points, to correct its pressure), 6 runs (98 atoms): 7,267 to 8,512 s each on 4 vCPUs (AMD EPYC).", "r²SCAN+rVV10 relaxation in VASP, 6 runs (98 atoms): 248 to 604 s each on 16 vCPUs (AMD EPYC, Intel Xeon).", "r²SCAN response to a field in VASP, 4 runs (98 atoms): 1,303 to 3,922 s each on 16 vCPUs (AMD EPYC, Intel Xeon).", "r²SCAN+rVV10 force constants in VASP, 4 runs (98 atoms): 491 to 949 s each on 16 vCPUs (AMD EPYC, Intel Xeon).", "r²SCAN+rVV10 elastic constants in VASP, 6 runs (98 atoms): 669 to 1,033 s each on 16 vCPUs (AMD EPYC, Intel Xeon).", "HSE06 levels in VASP, 4 runs (98 atoms): 130 to 199 s each on 16 vCPUs (AMD EPYC, Intel Xeon).", "r²SCAN optical spectrum in VASP, 4 runs (98 atoms): 419 to 492 s each on 16 vCPUs (AMD EPYC, Intel Xeon).", "r²SCAN response to a field in VASP (again, by damped steps, as the Born charges had missed their sum rule) (98 atoms): 2,553 s on 16 vCPUs (Intel Xeon)."]}